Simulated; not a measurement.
{"formula": "CdZn4O5", "space_group": "I-4m2", "property": "electronic permittivity and Born charges", "method": {"name": "HSE06 perturbation theory, with the ions held, on the structure from r²SCAN", "program": "dft", "known_error": "In our tests of HSE06 on 19 crystals without moments, the electronic permittivity was typically 2% from the measured one, and at worst 35% too low."}, "notes": ["The structure's stability wasn't tested in HSE06.", "The remaining notes are on the crystal's structure and ground state.", "The gap of an oxide of Zn, Cd, In or tetravalent Sn in r²SCAN is often half the real one."], "caution": "Some of these results are doubtful; see the notes after them.", "values": {"electronic_permittivity": null, "refractive_index": null, "principal_refractive_indices": null, "birefringence": null, "reflectance_below_the_gap": null, "electronic_polarisability_Å3_per_formula_unit": null, "electronic_permittivity_tensor": null, "born_charges_e": null}, "structure": {"cell": {"a": 3.276, "c": 23.46}, "sites": [["Cd", "2a", 0, 0, 0], ["Zn", "4e", 0, 0, 0.2028], ["Zn", "4e", 0, 0, 0.3914], ["O", "2c", 0, 0.5, 0.25], ["O", "4f", 0, 0.5, 0.0615], ["O", "4f", 0, 0.5, 0.6557]], "relaxed_in": "r²SCAN", "starting_structure": "a calculated one, made by putting other elements into a structure from the Materials Project or the Crystallography Open Database and relaxing it with the learned potential PET-OMat"}, "ground_state": {"method": "r²SCAN", "program": "dft", "energy_above_hull_meV_per_atom": 38, "magnetic_order": "none"}, "notes_on_the_results": {"notes": ["The numbers that follow are only as calculated, and are too unsure to count as results. The response to a field didn't converge with the k-points of our usual mesh, and no finer one was run.", "Electronic permittivity ε∞, with the ions held: 3.98 in the plane of a and b and 4.02 along c, with a mean of 3.99. Well below the gap and above the vibrations, the mean gives a refractive index of 1.998, and the birefringence is 0.010, with the higher index for a field along c.", "Born charges in e, as means over directions: Cd +2.16, Zn1 +2.14, Zn2 +2.12, O1 −2.14, O2 −2.13, O3 −2.15.", "Where the gap without exact exchange is narrow or closed, as it is here, HSE06's electronic permittivity can be far off."]}, "run_times": {"this_property": ["HSE06 single point (10 atoms, 81 k-points): 13 s on 16 vCPUs (AMD EPYC).", "HSE06 DFPT permittivity and Born charges with their ground state (10 atoms, 81 k-points): 13 min on 16 vCPUs (AMD EPYC).", "Together these used 3.4 vCPU-hours."]}}